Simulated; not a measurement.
{"material": "amorphous Ni₇₄B₂₆", "nominal_atomic_percent": {"B": 26.0, "Ni": 74.0}, "how_its_cells_were_made": "The learned potential PET-MAD-S 1.6 cooled 6 melts of about 100 atoms (starting temperature 2300 to 2700 K) at 64 to 73 K/ps, with its pressure corrected to DFT's, to 45% of their starting temperature, and then to 300 K in a few ps. VASP, in r²SCAN at one k-point, with collinear spin from a ferromagnetic start, then relaxed each glass's atoms and volume at 0 K. So fast a quench leaves more disorder than a real glass has, and the composition may really crystallise or unmix.", "cell": "Number 6 of 6. One cell's values scatter about the glass's.", "atoms_in_the_cell": {"B": 26, "Ni": 74}, "structure": {"method": "A learned potential's quench, relaxed in r²SCAN by VASP.", "cubic_cell_side_angstrom": 9.759, "positions_angstrom": {"B": [[2.59, 0.41, 5.99], [5.46, 4.14, 2.51], [7.37, 4.78, 9.61], [1.22, 8.25, 3.7], [8.01, 5.7, 3.8], [7.7, 6.23, 7.08], [8.71, 7.73, 1.19], [4.43, 2.87, 8.66], [2.23, 7.14, 4.78], [5.6, 7.09, 9.0], [0.77, 7.77, 7.41], [1.22, 2.41, 1.7], [7.13, 1.87, 2.54], [0.24, 0.91, 2.55], [7.03, 3.23, 5.9], [5.03, 7.23, 2.37], [1.24, 5.04, 9.04], [2.01, 1.26, 8.94], [6.21, 9.51, 7.16], [4.54, 5.0, 6.52], [4.62, 9.63, 0.24], [8.92, 0.31, 8.15], [4.82, 0.34, 4.01], [3.02, 3.63, 3.94], [0.87, 4.11, 5.34], [2.01, 7.47, 0.8]], "Ni": [[7.35, 1.59, 7.11], [0.84, 4.04, 7.36], [2.62, 5.41, 0.64], [2.75, 8.2, 6.57], [1.22, 2.69, 3.72], [1.31, 9.76, 7.59], [6.07, 5.81, 3.52], [3.1, 8.99, 4.36], [2.33, 0.84, 2.37], [9.66, 8.5, 9.24], [5.03, 2.09, 2.68], [6.09, 1.76, 4.89], [9.35, 4.33, 3.72], [9.16, 5.52, 5.72], [0.35, 6.4, 0.65], [9.21, 4.01, 9.59], [6.04, 5.37, 8.17], [2.87, 3.91, 5.87], [7.16, 3.6, 3.76], [7.07, 9.43, 5.41], [6.57, 0.08, 3.09], [6.38, 3.13, 8.89], [3.26, 4.4, 8.18], [7.69, 6.81, 9.37], [8.99, 2.94, 5.67], [4.0, 7.33, 0.55], [4.55, 3.93, 0.55], [5.89, 5.84, 1.0], [0.87, 4.4, 1.81], [4.37, 9.24, 2.21], [2.59, 9.25, 0.04], [0.57, 0.99, 0.45], [4.06, 6.52, 7.66], [5.2, 3.16, 6.78], [7.37, 7.51, 2.6], [8.11, 1.71, 9.5], [8.22, 5.35, 1.72], [8.91, 8.92, 3.72], [8.33, 9.72, 1.45], [2.03, 7.0, 8.66], [5.33, 1.1, 8.37], [9.74, 6.69, 3.15], [4.84, 3.91, 4.49], [0.75, 8.68, 1.83], [8.49, 8.14, 7.15], [7.69, 7.21, 5.0], [8.02, 4.17, 7.5], [6.5, 5.18, 5.78], [6.16, 1.04, 0.87], [6.1, 7.51, 6.79], [4.62, 0.12, 6.06], [7.22, 9.33, 8.8], [3.44, 1.72, 4.61], [3.94, 5.36, 2.65], [0.1, 2.01, 8.03], [0.42, 7.86, 5.46], [2.96, 3.22, 2.09], [1.86, 5.27, 3.98], [4.59, 8.67, 8.29], [8.5, 1.44, 3.92], [9.57, 6.12, 8.01], [6.12, 8.33, 0.82], [1.05, 0.37, 4.37], [1.77, 6.02, 6.39], [1.79, 3.12, 9.61], [2.68, 7.34, 2.66], [5.36, 8.07, 4.21], [6.81, 3.42, 1.33], [8.98, 2.6, 1.9], [3.69, 1.63, 0.35], [9.21, 0.46, 6.1], [1.37, 2.03, 6.04], [3.17, 1.79, 7.49], [4.01, 6.29, 5.08]]}}, "density": {"method": "The volume that VASP's r²SCAN gave after the learned potential's quench.", "known_error": "Against 31 measured amorphous metals it was 3% high on average, and its root-mean-square error in a change was 9%.", "g_per_cm3": 8.26}}